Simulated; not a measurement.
{"formula": "Zr2Co3Si", "space_group": "P6_3/mmc", "property": "relaxed structure and formation energy", "method": {"name": "r²SCAN", "program": "dft", "known_error": "On alloys and other crystals with few anions or none in our tests, it missed measured formation enthalpies by 0.05 eV per atom and volumes by 1.5% on average. Its competing phases and elements may have used any of our builds. Put on one zero, their energies agreed within 0.13 meV per atom in nine of ten, but about one magnetic run in fifty ended in another state."}, "notes": ["A learned potential took the relaxation's first steps, and DFT finished it. No distortion of lower symmetry was looked for, except any that an order of spins or orbitals brings, so the crystal may be unstable against one.", "The hull is built from a list of measured and predicted phases of these elements, in the same method. Most of those were relaxed by a learned potential and then loosely by DFT, which in a few left the potential's cell as it was.", "In our tests the cohesive energies of 22 transition metals missed by 0.4 eV per atom on average, and a compound carries its elements' errors in proportion.", "The states at the Fermi level are averaged over about 0.1 eV.", "The formation energy is relative to ω-Zr (lower in r²SCAN than its usual form), ferromagnetic fcc Co (lower in r²SCAN than its usual form) and diamond Si.", "Our list of phases has no other structure of this formula, so none was compared.", "r²SCAN puts the magnetic metals Cr, Fe and Co too low in energy beside many of their compounds, so one that has been made can seem unstable, most of all where that element is among its competing phases. In our tests, the formation energies of CoSb, Co₂P, Zr₂Co, HfCo₂, FeGe, FeSi and Cr₃Si lay about 0.1 to 0.2 eV per atom above measured ones, but those of Pt's alloys with Cr or Fe (CrPt₃, FePt, FePt₃ and Fe₃Pt) lay about as far below."], "values": {"formation_energy_eV_per_atom": -0.483, "energy_above_hull_meV_per_atom": 48, "cohesive_energy_eV_per_atom": 5.52, "band_gap_eV": 0.0, "states_at_fermi_level_per_eV_per_atom": 0.75, "unenhanced_sommerfeld_coefficient_mJ_per_K2_per_mol_of_atoms": 1.77, "density_g_per_cm3": 7.87, "volume_Å3_per_atom": 13.62, "magnetic_order": "none", "dimensions_of_bonding": 3, "is_polar": false, "nearest_neighbours_Å": {"Co–Si": 2.38, "Zr–Co": 2.75}, "neighbours": {"Zr": "9 Co (3 at 2.75 and 6 at 2.88 Å), 4 Zr (1 at 2.86 and 3 at 3.03 Å) and 3 Si at 2.92 Å", "Co": "2 Si at 2.38 Å, 4 Co (2 at 2.48 and 2 at 2.52 Å) and 6 Zr (2 at 2.75 and 4 at 2.88 Å) [icosahedron]", "Si": "6 Co at 2.38 Å and 6 Zr at 2.92 Å [icosahedron]"}, "shortest_distances_of_other_pairs_Å": {"Si–Si": 3.77}, "lowest_mixture_of_other_formulas": [{"formula": "ZrCoSi", "space_group": "Pnma", "share_of_atoms": 0.5, "formation_energy_eV_per_atom": -0.814, "structure_is_from": "the Materials Project"}, {"formula": "Zr6Co23", "space_group": "Fm-3m", "share_of_atoms": 0.284, "formation_energy_eV_per_atom": -0.195, "structure_is_from": "the Materials Project"}, {"formula": "ZrCo", "space_group": "Pm-3m", "share_of_atoms": 0.216, "formation_energy_eV_per_atom": -0.318, "structure_is_from": "the Materials Project"}], "energy_above_that_mixture_meV_per_atom": 48}, "structure": {"cell": {"a": 5, "c": 7.549}, "sites": [["Zr", "4f", "1/3", "2/3", 0.0608], ["Co", "6h", 0.8317, 0.6634, 0.25], ["Si", "2a", 0, 0, 0]], "relaxed_in": "r²SCAN", "before_relaxation": {"source": "a calculated one from the Open Quantum Materials Database", "space_group": "P6_3/mmc", "cell": {"a": 5.02, "c": 7.617}, "sites": [["Zr", "4f", "1/3", "2/3", 0.0598], ["Co", "6h", 0.8317, 0.6634, 0.25], ["Si", "2a", 0, 0, 0]]}}, "notes_on_the_results": {"notes": ["The relaxed crystal is itself among the listed phases, one built by analogy with a form of Zr₂Fe₃Si.", "No lower state came from starting with parallel or opposed spins."]}, "run_times": {"relaxation_and_ground_state": ["The learned potential PET-OMat, first guess at the structure, which DFT may not use (12 atoms): 7 s on 4 vCPUs (Intel Xeon).", "r²SCAN single point, 10 runs (12 atoms): from 9 s (245 k-points, light settings) to 41 s (245 k-points, spin-polarised, light settings) on 4 vCPUs (AMD EPYC), summing to 3.3 min.", "r²SCAN single point, 2 runs (24 atoms, 120 k-points, spin-polarised, light settings): 37 to 40 s each on 16 vCPUs (AMD EPYC).", "r²SCAN relaxation (12 atoms, 320 k-points, 5 steps): 9 s on 16 vCPUs (AMD EPYC).", "r²SCAN single point with band energies (12 atoms, 384 k-points, bands at 129 k-points): 9 s on 16 vCPUs (AMD EPYC).", "Together these used 39 vCPU-minutes."]}}